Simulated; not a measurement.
{"step": "Al(CH2CHCH2)Cl2* → Al(CH2CHCH2)Cl* + Cl*", "face": "RhAl(110)", "about": "Part of a network of reactions for the thermal atomic layer deposition of RhAl on itself. The slab was cut from the crystal at rev-vdW-DF2's lattice (a = 2.990 Å), and is 6.4 Å thick, with its lowest 50% of atoms held and Al and Rh outermost. In rev-vdW-DF2 it had the lowest surface energy of 8 endings of 5 low-index faces that aren't polar, each in its smallest cell, at chemical potentials midway between those of the film's equilibria with its two neighbouring solids. In rev-vdW-DF2's tests of this slab with Cl, CO and an adatom, a finer k-mesh than the energies' moved an energy of adsorption by up to 0.04 eV (2.3%), a wider cell (where the site was the same) by 0.009 eV (0.5%), and more held layers by 0.06 eV (3.7%), where the percentages are of those energies' mean size.", "method": "Plane-wave PAW DFT in our DFT code. rev-vdW-DF2 made the structures and vibrations, from starts that learned potentials proposed, and r²SCAN+rVV10, optB88-vdW and RPBE are single points on those structures. optB88-vdW is close kin to rev-vdW-DF2, so their agreement shows little, and RPBE has no dispersion, so it binds large fragments too weakly. A star marks what is adsorbed. Each fragment is alone in its cell on a clean face, where a film that grows is crowded and rough. Energies are electronic, with no zero-point energy unless they say so. The slab is Al32Rh32, with its lowest 32 atoms held, in a cell of 1.01 nm² by 25 Å, with a dipole correction. Its k-mesh is 2×2 shifted for structures and 3×3 for energies, which are extrapolated from a Gaussian smearing of 0.2 eV. Each energy had a search for lower electronic states. rev-vdW-DF2's also tested for a magnet, and the other methods have spin only where it found one. Wavenumbers are with the slab held still, so by the reduced mass the stretch of a bond to one of its atoms is too low, by up to about half where that atom is much the lighter. Reactants and products are each at their lowest found, and apart, from runs that aren't among those timed here. Free molecules and solids were relaxed in rev-vdW-DF2 too, in cells and meshes of their own, and each method has one cutoff for them and the slab. Atoms count as bonded within 1.22 times the sum of their covalent radii plus 0.1 Å, and hollows of different stacking aren't told apart.", "search": "The learned potential PET-MAD began 18 scans and 40 guesses with the bonds half made, and refined the lowest, which it also tried at 24 other places. Another learned potential climbed from 32 copies of the lowest tops. DFT tried 3 of the lowest paths, and a lower one may exist. Moves between sites and conformers are taken to be faster than the step. One calculator jumped between all these structures, which is the likely cause of any warning on its trajectory's energy.", "known_errors": ["Against 15 barriers of small molecules on Ru, Rh, Ir and NiAl, derived from measurements (three are those of functionals that match molecular beams, one of them RPBE), the mean absolute error was 0.41 eV (46% of the mean size) in rev-vdW-DF2, 0.50 (55%) in r²SCAN+rVV10, 0.35 (39%) in optB88-vdW and 0.16 (18%) in RPBE. On average rev-vdW-DF2 put the 7 from the gas 0.56 eV (77%) too low, the 5 splittings on the surface 0.29 eV (31%) too low and the 3 recombinations 0.28 eV (22%) too high. In rev-vdW-DF2, 29 differences between them of over 0.2 eV (0.87 on average) were 58% off, and 86% had the right sign. So rev-vdW-DF2 missed our pass mark (0.2 eV and 25%, with differences under 50% off and 85% right in sign). RPBE met it. Trends between faces are barely tested. No measured case had a halogen, a precursor or a large ligand, or was on Mo or a silicide.", "In all 26 whole reactions that were checked against tabulated enthalpies (of metal halides, carbonyls and RuO₄), all four methods put the way from the gaseous precursor to the film too far uphill, by a mean 1.6 to 1.9 eV a molecule (47% to 57% of the mean size). Their spread doesn't show this error, and how it's shared among the steps is unknown.", "A random 162 steps were searched again on PET-MAD alone, about three times as hard and from another seed. In rev-vdW-DF2 its top was over 0.1 eV lower (about 14% of a typical barrier) in 24, and that much higher in 11. Only 10 of the lower ones were converged saddles that lead to the products, and those were at most 0.5 eV lower.", "As a test of the program alone, VASP made r²SCAN+rVV10 single points on the same structures for 1099 steps of smaller fragments without spin. Its barriers differed from our DFT code's by a mean 0.004 eV (0.6% of their mean size), and by at most 0.03."], "outcome": "The top is a saddle that was converged on DFT's forces, with a negative curvature along its mode. DFT relaxations from its two sides gave the structures before and after it. Those could stop at 0.05 eV/Å, so either may be a shelf and no true minimum.", "top_above_the_reactants_eV": {"rev-vdW-DF2": 0.16, "r²SCAN+rVV10": 0.2, "optB88-vdW": 0.13, "RPBE": 0.13, "range": "0.07 eV, 45% of their mean size (0.07 eV without RPBE)"}, "top_above_the_free_molecule_eV": {"rev-vdW-DF2": -2.4, "r²SCAN+rVV10": -2.67, "optB88-vdW": -2.35, "RPBE": -0.96, "range": "1.71 eV, 82% of their mean size (0.32 eV without RPBE)", "signs": "agree"}, "reaction_energy_eV": {"rev-vdW-DF2": -0.07, "r²SCAN+rVV10": -0.08, "optB88-vdW": -0.06, "RPBE": -0.11, "range": "0.05 eV, of values near zero (0.02 eV without RPBE)", "signs": "agree"}, "rates": {"about": "By transition-state theory, at kT/h over the highest in free energy of the top and the two sides, with no tunnelling, diffusion or count of equivalent paths. Where two fragments meet, a constant is per site, and is to be multiplied by both coverages. The adsorbate's atoms vibrate harmonically on a rigid slab, with imaginary modes and those under 50 cm⁻¹ raised to that, which understates the entropy of what is loosely bound.", "°C": [200, 300, 400], "forward": {"rev-vdW-DF2_zero_point_change_to_the_top_eV": -0.01, "rev-vdW-DF2_prefactor_over_the_top_at_300_°C_per_s": "8.5e+12", "log10_rate_constant_per_s": {"rev-vdW-DF2": [11.3, 11.7, 11.9], "r²SCAN+rVV10": [10.9, 11.3, 11.6], "optB88-vdW": [11.7, 11.9, 12.1], "RPBE": [11.6, 11.9, 12.1], "range": [0.8, 0.6, 0.5], "range_without_RPBE": [0.8, 0.6, 0.5]}}, "backward": {"rev-vdW-DF2_zero_point_change_to_the_top_eV": 0.0, "rev-vdW-DF2_prefactor_over_the_top_at_300_°C_per_s": "2.2e+12", "log10_rate_constant_per_s": {"rev-vdW-DF2": [10.0, 10.4, 10.7], "r²SCAN+rVV10": [9.4, 9.9, 10.3], "optB88-vdW": [10.3, 10.7, 11.0], "RPBE": [9.8, 10.2, 10.6], "range": [0.9, 0.8, 0.7], "range_without_RPBE": [0.9, 0.8, 0.7]}}, "from_the_gas": {"about": "Of an ideal gas that is trapped at every collision, and then either leaves or takes this step, on 15 sites a nm².", "collisions_per_site_and_s_at_10_Pa": [6900.0, 6200.0, 5700.0], "log10_chance_per_collision": {"rev-vdW-DF2": [0.0, 0.0, 0.0], "r²SCAN+rVV10": [0.0, 0.0, 0.0], "optB88-vdW": [0.0, 0.0, 0.0], "RPBE": [0.0, 0.0, -0.1], "range": [0.0, 0.0, 0.1], "range_without_RPBE": [0.0, 0.0, 0.0]}}}, "in_rev-vdW-DF2": {"apart": {"Al(CH2CHCH2)Cl2*": "Al to 1 Al and 1 Rh; C to 1 Rh (×2); Cl to 1 Rh", "Al(CH2CHCH2)Cl*": "Al to 2 Al and 2 Rh; C to 1 Rh", "Cl*": "Cl to 1 Al and 2 Rh"}, "along_the_path": {"before": {"eV_against_the_top_on_the_structures_mesh": -0.13, "parting_Al1–Cl10_Å": 2.32, "bonded": "Al to 1 Al and 1 Rh; C to 1 Rh; Cl to 1 Rh"}, "top": {"eV_against_the_top_on_the_structures_mesh": 0.0, "parting_Al1–Cl10_Å": 2.68, "bonded": "Al to 2 Al and 2 Rh; C to 1 Rh; Cl to 1 Al and 1 Rh"}, "after": {"eV_against_the_top_on_the_structures_mesh": -0.09, "parting_Al1–Cl10_Å": 3.5, "bonded": "Al to 2 Al and 2 Rh; C to 1 Rh; Cl to 1 Al and 2 Rh"}}, "at_the_top": {"bonds_to_the_slab_Å": {"Al1–Rh(s)": [2.46, 2.81], "Al1–Al(s)": [2.91, 3.12], "C7–Rh(s)": [2.31], "Cl10–Al(s)": [2.54], "Cl10–Rh(s)": [2.56]}, "own_bonds_Å": {"Al1–C2": 2.06, "C2–C5": 1.45, "C5–C7": 1.4, "Al1–Cl10": 2.68, "Al1–Cl11": 2.16}, "bader_charge_e": 0.0, "bader_charges_e": {"Al1": 2.04, "C2": -0.54, "C5": -0.04, "C7": -0.11, "Cl10": -0.7, "Cl11": -0.82}, "work_function_eV": {"clean": 5.05, "with_it": 4.92}, "d_band_centre_of_the_bonded_atoms_when_clean_eV": -1.61, "largest_move_of_a_slab_atom_Å": 0.19, "wavenumbers_cm-1": "43i 41 65 75 88 104 122 129 165 194 221 288 329 375 475 524 650 691 851 919 962 984 1009 1199 1233 1351 1417 1485 2932 2995 3013 3013 3094", "structure_Å": "Al1 0.00 0.00 2.01; C2 -1.66 0.59 3.09; H3 -2.09 -0.38 3.40; H4 -1.11 1.07 3.92; C5 -2.65 1.51 2.57; H6 -2.36 2.56 2.52; C7 -3.99 1.22 2.28; H8 -4.38 0.24 2.58; H9 -4.70 2.04 2.39; Cl10 0.97 2.49 2.15; Cl11 1.44 -0.83 3.38; Al(s) -1.35 1.35 -0.19; Al(s) 2.14 -1.16 0.05; Rh(s) -0.46 -1.07 -0.15; Rh(s) 1.33 1.31 -0.10; Rh(s) -3.89 1.32 -0.02; Al(s) 0.38 3.82 0.07"}}, "notes": ["No barrier was sought between the gas and its adsorbed state."], "run_times": ["a search for a fragment's poses with the learned potential PET-MAD (75 atoms): 694 s on 16 vCPUs (AMD EPYC).", "a search for a step's saddles with the learned potential PET-MAD (75 atoms): 280 s on 16 vCPUs (AMD EPYC).", "rev-vdW-DF2 search for a saddle and its ends in our DFT code, with the learned potential PET-MAD choosing the steps (75 atoms): 579 s on 16 vCPUs (AMD EPYC).", "rev-vdW-DF2 relaxation of a slab in our DFT code (64 atoms): 21 s on 16 vCPUs (AMD EPYC).", "rev-vdW-DF2 single point on a slab in our DFT code, with a search for lower electronic states, 3 runs (64 to 75 atoms): 12 to 283 s each on 16 vCPUs (AMD EPYC, Intel Xeon).", "r²SCAN+rVV10 single point on a slab in our DFT code, with a search for lower electronic states, 2 runs (64 to 75 atoms): 72 to 141 s each on 16 vCPUs (AMD EPYC).", "optB88-vdW single point on a slab in our DFT code, with a search for lower electronic states, 2 runs (64 to 75 atoms): 21 to 109 s each on 16 vCPUs (AMD EPYC, Intel Xeon).", "RPBE single point on a slab in our DFT code, with a search for lower electronic states, 2 runs (64 to 75 atoms): 18 to 23 s each on 16 vCPUs (AMD EPYC).", "searches for saddles and their ends with a learned potential, and not DFT (75 atoms): 22 s on one shared H100.", "rev-vdW-DF2 force constants of an adsorbate by finite differences in our DFT code, 2 runs (75 atoms): 537 to 857 s each on 16 vCPUs (Intel Xeon)."]}